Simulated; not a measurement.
{"formula": "LaHf4Se8", "space_group": "R-3m", "property": "plasma frequency and Fermi velocity", "method": {"name": "r²SCAN+rVV10", "program": "The DFT code and BoltzTraP2 26.3.1", "known_error": "In our tests on 28 metals, its plasma frequencies missed the measured ones by 13% in the median and were mostly too high, most of all in the magnets Fe and FeSn, at 1.7 and 2.6 times the measured."}, "notes": ["BoltzTraP2 interpolated the bands from 198 irreducible k-points. The sums over the Fermi surface are at 300 K, without spin–orbit coupling. The plasma frequency is Drude's, unscreened. All electrons are taken to have one mean free path λ, which isn't calculated. Correlations that make electrons heavier are left out."], "values": {"plasma_frequency_eV": 3.36, "rms_fermi_velocity_1e5_m_per_s": 6.21, "resistivity_times_mean_free_path_1e-16_ohm_m2": 28.1, "lowest_plasma_frequency_eV": 1.41, "highest_plasma_frequency_eV": 3.99, "resistivity_times_mean_free_path_along_best_axis_1e-16_ohm_m2": 20.0, "resistivity_times_mean_free_path_along_worst_axis_1e-16_ohm_m2": 155}, "structure": {"cell": {"a": 7.498, "c": 20.905}, "sites": [["La", "3a", 0, 0, 0], ["Hf", "3b", 0, 0, 0.5], ["Hf", "9d", 0.5, 0, 0.5], ["Se", "6c", 0, 0, 0.2416], ["Se", "18h", 0.1616, 0.8384, 0.5765]], "relaxed_in": "r²SCAN+rVV10", "starting_structure": "a calculated one from the Alexandria database"}, "ground_state": {"method": "r²SCAN+rVV10", "program": "dft", "energy_above_hull_meV_per_atom": 27, "magnetic_order": "none"}, "notes_on_the_results": {"notes": ["The plasma frequency is 3.99 eV in the ab plane and 1.41 along c, with a root mean square of 3.36. On their own k-mesh, these sums have 0.29 states per eV and atom at the Fermi level.", "The resistivity times λ is 20.0 × 10⁻¹⁶ Ω m² in the ab plane and 155 along c, with a harmonic mean of 28.1."]}, "run_times": {"this_property": ["r²SCAN+rVV10 single point with band energies, 5 runs (13 atoms, 162 k-points): from 11 s (bands at 32 k-points) to 54 s (bands at 320 k-points) on 16 vCPUs (AMD EPYC), summing to 2.3 min.", "BoltzTraP2, band interpolation and Boltzmann transport, 3 runs (13 atoms, 4 bands): from 2 s (32 irreducible k-points) to 4 s (198 irreducible k-points) on 4 vCPUs (Intel Xeon), summing to 8 s.", "Together these used 38 vCPU-minutes."]}}